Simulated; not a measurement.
{"material": "amorphous SiO₂/largely crystalline HfO₂ with an oxide layer of 75% V and 25% Dy", "family": "dipole layers between amorphous silica and largely crystalline hafnia", "design": {"dopant": "V", "codopant": "Dy", "share": 25}, "added_cations_1e14_per_cm2": {"Dy": 1.81, "V": 5.44}, "method": "Learned potentials made this structure. NEP89 quenched the two films, and PET-MAD relaxed them, and then, with every mass set to 25 u, melted the middle of the stack at 5000 K, held it at 3200 K for 4.5 ps, cooled it to 1400 K in 9 ps and then to 100 K, and relaxed it. r²SCAN in our DFT code at 500 eV (PAW, Γ point, dipole correction) then relaxed it for up to 12 steps, towards 0.12 eV/Å. Atoms tagged 0 stayed where the potentials put them, and those tagged 2 moved as one body. The undoped stacks' and crystalline oxides' values were calculated beforehand in our DFT code, with the same PAW files. A threshold shift is the vacuum step of a blank, which is the same stack with a layer of HfO₂, less this stack's. The learned potential is poor for open 4f shells, so it melted Y in place of Dy, and only the DFT relaxation tells the two apart. There Dy is trivalent, with its 4f electrons held in the core, so their levels are left out of the gap.", "check_against_measurements": "This method missed its check: for six elements, differences between mean shifts were 0.32 V off, where 0.25 was allowed and predicting no change gives 0.44. That supports a large change's direction, and not its size. The other quantities are unchecked. Measured with Dy alone, in other stacks: about −0.25 V from a 1 nm cap, of which an unknown share reached the interface (Van Elshocht et al., Journal of Vacuum Science and Technology B 27, 209, 2009). No measured shift was compared for V.", "limits": "There is no silicon channel, gate metal or fixed charge, and the layer was put at the interface by hand. The potentials have no explicit long-range electrostatics. PET-MAD's energies favour large dipoles more than r²SCAN's do, so it probably exaggerates differences between layers. The slab's free faces can set its gap. The melt's height is fixed by an assumed volume for each oxide, which the added thickness mostly repeats.", "note": "This is one small glass. Its step scatters from glass to glass by 0.6 to 1.2 V, depending on the layer, so only the mean of many is a prediction. A state's shares are as our DFT code divides it among the atoms, and another division would give other shares.", "caution": "Some of these results are doubtful; see the notes after them.", "zero_of_the_shifts": "The blank only adds HfO₂ to HfO₂, which should shift nothing, yet its vacuum step lies 0.26 ± 0.05 V from that of the stack with no layer, for an unknown cause. So the zero of these shifts is unsure by about that much, and those from the blank were mostly more negative than the measured ones. This layer's mean shift is negative from the blank and positive from the stack with no layer, so the calculation doesn't show which way it moves a threshold.", "threshold_shift_of_all_cells_V": {"mean": -0.246, "standard_error": 0.07, "cells": 124, "mean_from_the_stack_with_no_layer": 0.017}, "r2SCAN": {"vacuum_step_hafnia_less_silica_eV": -1.438, "slab_gap_eV": 2.121, "highest_filled_state_shares": {"O": 0.96, "Si": 0.0, "Hf": 0.04, "Dy": 0.0, "V": 0.0}, "lowest_empty_state_shares": {"O": 0.23, "Si": 0.0, "Hf": 0.03, "Dy": 0.0, "V": 0.74}, "threshold_shift_V": -0.062, "largest_force_left_eV_per_angstrom": 0.096, "dopants": {"Dy": {"effective_coordination_number": 4.62, "oxygen_bond_angstrom": 2.247, "share_of_its_oxygens_on_Si": 0.4, "share_of_its_oxygens_on_Hf": 0.5}, "V": {"effective_coordination_number": 3.93, "oxygen_bond_angstrom": 1.729, "share_of_its_oxygens_on_Si": 0.16, "share_of_its_oxygens_on_Hf": 0.76}}, "Si_O_Si_bridges": 42, "oxygens_on_one_Si": 12, "O_O_bonds": 0}, "structure_from_the_learned_potentials": {"cell_angstrom": [10.5, 10.5, 30.0], "elements": "O Si O O O O Si O O O Si O O O Si O O Si O Si O Si O O O Si O Si Si O Si Si O O O O Si O O O O O Si O O O O O Si Si Si Si O O O O O O O O Si O O Si Si Si O O Si O Si O O Hf O Hf Hf Hf Hf O Hf O Hf Hf O O Hf O Hf O Hf O Hf O O Hf O O O Hf O Hf O O O O O O O O O O Hf O O O O O O O O O O O Hf Hf Hf O Hf O O Hf O O O O Hf O Hf O Hf O O O O Dy O O O V O O O O O V O O O V O V V Dy V O O O O O", "tags": "01010000100110100100010101110100001000111101111011010101101111101001001111221122122112121211222211111221222112212122211112221221111212111222212111111111111111111111111111", "positions_angstrom": [[2.121, 7.28, 5.273], [6.28, 8.644, 10.002], [10.264, 1.556, 8.008], [3.231, 0.201, 15.137], [2.691, 8.242, 7.762], [8.355, 8.876, 6.827], [4.831, 10.38, 6.156], [0.05, 10.174, 6.047], [8.218, 0.668, 12.203], [6.27, 8.581, 8.395], [0.687, 0.964, 6.784], [2.277, 9.112, 11.322], [1.534, 2.567, 9.839], [10.127, 7.461, 5.644], [0.919, 8.244, 11.252], [0.096, 8.623, 8.06], [5.405, 4.219, 6.422], [6.169, 5.635, 10.004], [1.073, 3.748, 7.612], [0.381, 2.865, 8.767], [3.674, 9.359, 5.578], [8.767, 4.358, 10.472], [3.021, 3.514, 5.75], [7.617, 9.445, 10.406], [0.8, 4.905, 5.289], [10.376, 10.413, 15.414], [4.627, 4.369, 13.618], [4.96, 3.671, 12.19], [0.868, 6.426, 5.856], [5.608, 4.782, 11.23], [1.425, 3.586, 6.037], [3.498, 0.993, 8.379], [4.831, 1.484, 5.682], [4.603, 10.494, 7.749], [4.952, 9.262, 10.705], [6.742, 6.724, 6.665], [9.913, 8.779, 6.597], [4.023, 2.496, 7.981], [3.38, 0.641, 9.958], [1.427, 4.405, 11.69], [9.823, 8.91, 15.602], [7.616, 5.054, 9.616], [6.857, 8.356, 6.909], [6.333, 7.131, 10.556], [0.764, 0.387, 16.736], [9.736, 3.747, 9.383], [5.087, 5.492, 15.997], [1.055, 6.288, 7.475], [0.351, 5.457, 12.283], [4.099, 5.575, 14.638], [1.317, 7.613, 8.365], [8.585, 9.624, 11.701], [0.813, 2.128, 5.634], [10.147, 9.273, 11.249], [2.126, 0.716, 7.527], [4.167, 7.072, 14.041], [3.805, 0.028, 12.711], [6.137, 9.443, 5.913], [8.277, 3.141, 11.383], [1.194, 7.319, 9.93], [3.601, 10.044, 11.153], [9.507, 5.479, 11.37], [2.561, 5.233, 15.104], [5.452, 5.758, 7.036], [7.567, 2.136, 12.407], [3.242, 7.932, 6.244], [4.287, 6.706, 6.429], [9.352, 1.136, 15.46], [4.372, 2.923, 6.438], [5.309, 5.519, 8.642], [2.07, 2.957, 11.307], [8.218, 8.598, 12.854], [4.192, 9.368, 21.152], [9.848, 6.463, 20.667], [2.621, 3.301, 22.706], [4.371, 4.715, 23.192], [5.139, 4.11, 17.718], [7.611, 8.938, 19.177], [4.371, 9.962, 23.206], [6.125, 5.827, 22.912], [6.264, 6.144, 20.112], [9.62, 3.297, 22.71], [0.871, 4.713, 23.192], [3.035, 7.672, 20.948], [7.575, 5.311, 14.938], [2.621, 0.575, 22.91], [6.194, 7.09, 16.908], [4.37, 8.588, 24.677], [2.591, 1.597, 16.582], [7.867, 3.34, 24.665], [4.246, 10.478, 19.525], [3.708, 5.966, 18.159], [9.622, 2.046, 24.294], [2.62, 8.549, 22.722], [4.367, 3.343, 24.663], [0.872, 9.961, 23.206], [5.915, 0.365, 16.088], [7.939, 7.392, 20.46], [8.021, 2.243, 20.826], [9.904, 1.994, 17.282], [9.996, 6.325, 18.755], [7.873, 4.713, 23.195], [0.87, 6.147, 24.723], [8.168, 0.768, 17.707], [4.372, 0.904, 24.722], [6.118, 3.303, 22.708], [6.118, 8.55, 22.722], [1.12, 7.164, 20.899], [7.982, 4.858, 20.933], [0.872, 0.903, 24.724], [0.874, 3.342, 24.663], [8.043, 7.928, 17.447], [2.621, 7.294, 24.301], [1.088, 3.067, 16.901], [7.876, 6.147, 24.726], [9.621, 0.57, 22.914], [6.123, 0.575, 22.912], [0.106, 4.522, 20.86], [10.128, 6.268, 15.948], [6.644, 5.496, 18.148], [8.367, 10.139, 20.744], [9.622, 5.825, 22.908], [9.619, 8.546, 22.721], [4.371, 6.148, 24.721], [6.025, 2.578, 20.662], [7.87, 9.96, 23.208], [6.121, 2.051, 24.293], [9.328, 3.657, 16.075], [0.733, 4.672, 15.536], [5.312, 4.265, 19.95], [7.848, 2.718, 13.901], [2.622, 2.052, 24.291], [5.902, 7.782, 18.932], [2.62, 5.827, 22.907], [3.101, 8.546, 19.081], [9.126, 3.466, 18.78], [10.154, 7.665, 17.364], [7.871, 0.902, 24.727], [9.623, 7.293, 24.301], [0.871, 8.588, 24.677], [6.123, 7.296, 24.303], [4.494, 6.402, 21.039], [7.866, 8.587, 24.679], [3.005, 0.775, 18.293], [10.335, 1.343, 19.317], [8.596, 7.352, 14.463], [5.772, 2.276, 18.581], [9.821, 9.151, 18.895], [4.422, 8.215, 16.657], [6.559, 1.125, 17.384], [3.847, 3.073, 16.732], [6.091, 10.317, 18.717], [0.847, 10.017, 21.054], [0.756, 7.058, 12.397], [6.641, 7.983, 15.175], [9.142, 3.522, 20.43], [5.952, 2.358, 12.27], [6.685, 3.058, 16.486], [4.519, 1.423, 20.828], [2.225, 0.849, 13.712], [1.728, 1.624, 12.17], [7.795, 3.714, 15.3], [3.211, 7.505, 17.69], [4.788, 9.073, 14.524], [10.023, 10.388, 20.121], [1.684, 7.6, 17.016], [0.814, 10.368, 14.043], [3.652, 3.15, 11.418], [1.981, 2.268, 14.56], [10.444, 4.896, 13.73]]}, "structure_after_r2SCAN": {"cell_angstrom": [10.5, 10.5, 30.0], "elements": "O Si O O O O Si O O O Si O O O Si O O Si O Si O Si O O O Si O Si Si O Si Si O O O O Si O O O O O Si O O O O O Si Si Si Si O O O O O O O O Si O O Si Si Si O O Si O Si O O Hf O Hf Hf Hf Hf O Hf O Hf Hf O O Hf O Hf O Hf O Hf O O Hf O O O Hf O Hf O O O O O O O O O O Hf O O O O O O O O O O O Hf Hf Hf O Hf O O Hf O O O O Hf O Hf O Hf O O O O Dy O O O V O O O O O V O O O V O V V Dy V O O O O O", "tags": "01010000100110100100010101110100001000111101111011010101101111101001001111221122122112121211222211111221222112212122211112221221111212111222212111111111111111111111111111", "positions_angstrom": [[2.121, 7.28, 5.273], [6.282, 8.637, 10.006], [10.264, 1.556, 8.008], [3.405, 0.222, 15.143], [2.691, 8.242, 7.762], [8.355, 8.876, 6.827], [4.831, 10.38, 6.156], [0.05, 10.174, 6.047], [8.263, 0.655, 12.192], [6.27, 8.581, 8.395], [0.687, 0.964, 6.784], [2.324, 9.094, 11.345], [1.529, 2.553, 9.853], [10.127, 7.461, 5.644], [0.961, 8.231, 11.27], [0.096, 8.623, 8.06], [5.405, 4.219, 6.422], [6.165, 5.629, 10.009], [1.073, 3.748, 7.612], [0.381, 2.865, 8.767], [3.674, 9.359, 5.578], [8.792, 4.371, 10.479], [3.021, 3.514, 5.75], [7.654, 9.363, 10.446], [0.8, 4.905, 5.289], [10.55, 10.373, 15.485], [4.719, 4.386, 13.638], [5.011, 3.647, 12.222], [0.868, 6.426, 5.856], [5.628, 4.725, 11.208], [1.425, 3.586, 6.037], [3.498, 0.993, 8.379], [4.831, 1.484, 5.682], [4.603, 10.494, 7.749], [4.991, 9.326, 10.705], [6.742, 6.724, 6.665], [9.913, 8.779, 6.597], [4.023, 2.496, 7.981], [3.362, 0.645, 9.956], [1.524, 4.437, 11.633], [9.979, 8.875, 15.678], [7.657, 5.139, 9.659], [6.857, 8.356, 6.909], [6.23, 7.128, 10.572], [0.958, 0.345, 16.794], [9.757, 3.786, 9.372], [5.275, 5.456, 16.043], [1.055, 6.288, 7.475], [0.436, 5.427, 12.302], [4.256, 5.564, 14.71], [1.317, 7.613, 8.365], [8.623, 9.598, 11.73], [0.813, 2.128, 5.634], [10.186, 9.252, 11.283], [2.126, 0.716, 7.527], [4.322, 7.075, 14.145], [3.835, 0.092, 12.694], [6.137, 9.443, 5.913], [8.269, 3.108, 11.311], [1.21, 7.328, 9.932], [3.621, 10.062, 11.154], [9.544, 5.416, 11.46], [2.734, 5.221, 15.211], [5.452, 5.758, 7.036], [7.645, 2.135, 12.414], [3.242, 7.932, 6.244], [4.287, 6.706, 6.429], [9.541, 1.109, 15.526], [4.372, 2.923, 6.438], [5.309, 5.519, 8.642], [2.109, 2.951, 11.307], [8.278, 8.613, 12.929], [4.406, 9.276, 21.23], [10.066, 6.363, 20.764], [2.845, 3.184, 22.789], [4.595, 4.598, 23.275], [5.363, 4.043, 17.767], [7.826, 8.847, 19.263], [4.595, 9.846, 23.288], [6.349, 5.71, 22.995], [6.471, 6.065, 20.194], [9.844, 3.181, 22.793], [1.095, 4.596, 23.275], [3.248, 7.578, 21.028], [7.766, 5.282, 15.002], [2.844, 0.458, 22.992], [6.339, 7.047, 16.999], [4.594, 8.472, 24.76], [2.796, 1.557, 16.628], [8.091, 3.223, 24.748], [4.45, 10.367, 19.584], [3.909, 5.962, 18.206], [9.846, 1.93, 24.377], [2.844, 8.432, 22.805], [4.591, 3.226, 24.746], [1.096, 9.844, 23.288], [6.092, 0.31, 16.15], [8.159, 7.301, 20.519], [8.237, 2.157, 20.888], [10.115, 1.952, 17.347], [10.236, 6.262, 18.849], [8.097, 4.596, 23.278], [1.094, 6.03, 24.806], [8.38, 0.727, 17.751], [4.595, 0.787, 24.805], [6.342, 3.186, 22.791], [6.342, 8.434, 22.805], [1.34, 7.046, 21.001], [8.21, 4.762, 21.016], [1.096, 0.786, 24.807], [1.098, 3.225, 24.746], [8.224, 7.837, 17.526], [2.845, 7.177, 24.384], [1.288, 3.025, 16.981], [8.1, 6.03, 24.809], [9.845, 0.453, 22.997], [6.347, 0.459, 22.995], [0.328, 4.419, 20.946], [10.316, 6.202, 15.99], [6.832, 5.456, 18.216], [8.591, 10.055, 20.811], [9.846, 5.708, 22.991], [9.843, 8.43, 22.804], [4.595, 6.032, 24.804], [6.251, 2.517, 20.726], [8.094, 9.844, 23.29], [6.345, 1.934, 24.376], [9.506, 3.608, 16.134], [0.916, 4.598, 15.567], [5.524, 4.195, 20.006], [8.055, 2.725, 13.88], [2.846, 1.935, 24.374], [6.086, 7.73, 19.04], [2.844, 5.711, 22.99], [3.251, 8.489, 19.176], [9.338, 3.428, 18.85], [10.318, 7.56, 17.422], [8.095, 0.785, 24.81], [9.846, 7.177, 24.384], [1.095, 8.472, 24.76], [6.347, 7.179, 24.386], [4.713, 6.32, 21.136], [8.09, 8.47, 24.762], [3.277, 0.684, 18.297], [10.54, 1.293, 19.397], [8.725, 7.367, 14.536], [6.06, 2.241, 18.623], [10.023, 9.106, 18.934], [4.589, 8.225, 16.744], [6.764, 1.039, 17.458], [4.048, 3.03, 16.807], [6.308, 10.247, 18.781], [1.053, 9.928, 21.121], [0.808, 7.037, 12.407], [6.794, 7.962, 15.284], [9.376, 3.424, 20.496], [6.025, 2.36, 12.37], [6.863, 3.009, 16.472], [4.772, 1.334, 20.841], [2.333, 0.867, 13.738], [1.728, 1.669, 12.235], [7.989, 3.676, 15.326], [3.375, 7.49, 17.759], [4.952, 9.062, 14.623], [10.239, 10.317, 20.179], [1.855, 7.574, 17.078], [0.968, 10.336, 14.102], [3.699, 3.087, 11.478], [2.097, 2.273, 14.627], [10.646, 4.828, 13.761]]}, "notes_on_the_results": {"known_limit": "Where our DFT code holds a lanthanide's 4f shell in the core, it uses pslibrary's PAW files with an added f projector. That projector was set by agreement with VASP, so a repeat in VASP isn't wholly independent. "}, "run_times": ["melt and quench of 2 cells with the learned potential PET-MAD, 64 runs (170 atoms): 2,067 to 5,485 s each on 4 vCPUs (AMD EPYC, Intel Xeon).", "r²SCAN relaxation in our DFT code, 127 runs (170 atoms): 118 to 1,572 s each on 16 vCPUs (AMD EPYC, Intel Xeon).", "HSE06 single point in our DFT code, 4 runs (170 atoms): 917 to 1,765 s each on 16 vCPUs (AMD EPYC, Intel Xeon)."]}